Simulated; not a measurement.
{"formula": "NiAuF6", "space_group": "R-3", "property": "magnetic ground state among collinear orders", "method": {"name": "r²SCAN+U (U = 2.4 eV on Ni)", "program": "dft", "known_error": "On oxides and halides with a U in our tests, it told rightly whether a magnet has a net moment or is an antiferromagnet in 158 of 184, missed measured ordered moments by 0.3 μB on average, and gave an order to 10 of 11 that really have none. Its competing phases and elements may have used one too. Put on one zero, their energies agreed within 0.13 meV per atom in nine of ten, but about one magnetic run in fifty ended in another state."}, "notes": ["The moments are spins alone, and a site's is that within a sphere whose radius is about 0.4 of its atom's shortest bond.", "The values with spin–orbit coupling rest on a further run, with no atom moved and the spins started along c. All the others leave it out."], "caution": "Some of these results are doubtful; see the notes after them.", "structure": {"cell": {"a": 4.987, "c": 13.967}, "sites": [["Ni", "3a", 0, 0, 0], ["Au", "3b", 0, 0, 0.5], ["F", "18f", 0.0029, 0.3497, 0.7488]], "relaxed_in": "r²SCAN+U (U = 2.4 eV on Ni)", "starting_structure": "a calculated one, made by putting other elements into a structure from the Materials Project or the Crystallography Open Database and relaxing it with the learned potential PET-OMat"}, "values": {"magnetic_order": "ferrimagnetic", "kind_of_order_is_decided_in_this_method": true, "net_moment_μB_per_formula_unit": 1.0, "magnetisation_T": 0.12, "site_moments_μB": {"Ni": 1.66, "Au": -0.37, "F": [0.0, -0.16]}, "with_spin_orbit": {"sizes_of_spin_moments_μB": {"Ni": 1.66, "Au": 0.37, "F": {"from": 0.0, "to": 0.15}}, "net_spin_moment_μB_per_formula_unit": 1.02}, "without_it_on_the_same_k_points": {"sizes_of_spin_moments_μB": {"Ni": 1.66, "Au": 0.37, "F": {"from": 0.0, "to": 0.16}}, "net_spin_moment_μB_per_formula_unit": 1.0}, "list_of_orders_from_another_structure_or_filling": [{"order": "parallel spins on Ni with Au opposed", "energy_meV_per_magnetic_atom": -99}, {"order": "spins opposed in half of the Ni–Ni pairs at 4.95 Å and all at 5.39 Å", "energy_meV_per_magnetic_atom": -94}, {"order": "spins opposed in all of the Ni–Ni pairs at 4.95 Å and all at 5.39 Å", "energy_meV_per_magnetic_atom": -91}, {"order": "spins opposed in half of the Ni–Ni pairs at 4.95 Å and none at 5.39 Å", "energy_meV_per_magnetic_atom": -86}, {"order": "parallel spins", "energy_meV_per_magnetic_atom": 0}]}, "ground_state": {"method": "r²SCAN+U", "program": "dft", "energy_above_hull_meV_per_atom": 48}, "notes_on_the_results": {"notes": ["By their coarse meshes of k-points, the list's energies can be several meV off.", "The runs in the list of orders had another structure, spin state or filling of the orbitals than the ground state, so their energies don't measure the coupling of its spins.", "This is the lowest state found from 22 collinear starts. The list's distances and energies, per Ni, are from rougher runs with fewer k-points, on one structure close to the final one. With the two compared states relaxed and with the full k-points, the best other state whose large spins aren't parallel lies 4.2 meV per Ni higher. The list leaves out further states, from −16.2 up.", "Parallel spins gain 219 meV per Ni on leaving the crystal's symmetry, under which the electrons share a degenerate level's orbitals equally. That comes from filling some of those orbitals rather than others, together with the distortion, and mostly from the filling if the atoms hardly move.", "A distortion to a lower symmetry strains the crystal by up to 2.9% and shifts atoms by up to 0.08 Å, which is averaged out in the structure that is given. Before that averaging, Ni has 6 F (2 at 1.91 and 4 at 2.01 Å).", "The crystal has moments on Au, which has no U, and in our tests on such compounds the gap in r²SCAN+U was typically a third of HSE06's."]}}